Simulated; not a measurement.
{"film": "amorphous ZrSiO₄", "gas": "H₂O", "method": "Plane-wave PAW DFT in VASP 6.6.1, at Γ, in fixed periodic cells with one neutral molecule or atom of the gas. The learned potential PET-MAD-S 1.6, with D3, proposed the sites and paths, and chose the optimiser's steps. Any structure here was then relaxed on r²SCAN+rVV10's own forces, with a cutoff of 400 eV and VASP's standard PAW datasets for most non-metals. Those settings also gave the vibrations, and leave multiple bonds such as N₂'s about 1% too long. Energies are single points at those structures, with more accurate datasets and a cutoff of 600 eV, in r²SCAN+rVV10, rev-vdW-DF2, PBE0-D3(BJ) and r²SCAN. The last lacks long-range dispersion, and any of them may prefer another site or path than the first's. Spin is assumed to be absent. Energies have no zero-point or thermal term, unless they say so.", "cells": "The film is modelled by 6 periodic cells, with no surface, which were chosen from 8 for a low energy, a wide gap and few dangling bonds. First the learned potential PET-MAD-S 1.6 quenched them from the melt at a median of about 70 K/ps, with springs to keep hot anions from pairing. r²SCAN, in an earlier build of our DFT code, then aged each by keeping whichever of over 100 local disturbances lowered it, and r²SCAN+rVV10 relaxed it to zero stress. This case tried 5 of them, with their atoms relaxed again in VASP.", "check_against_measurements": "This case has no verdict of its own. r²SCAN+rVV10's medians, with zero-point energy, were compared with measurements by marks that were set beforehand. For He, Ne, H₂, O₂, Ar and N₂ in plain, melt-quenched amorphous SiO₂ they're 0.07 eV from silica glass's heats of solution on average, and five bind too strongly. That passes the mark of 0.1 eV, but is 64% of their mean size, so it shows little more than that they're small. SiO₂ of ordinary density that was built by bond switching does the same.", "known_errors": "These are in r²SCAN+rVV10, with percentages of the values' mean size. A case's cells scatter by 0.12 eV (33%) on average, as a standard deviation, so a median of five is itself rough. In cells of 22 films, nearly all of light elements, eight k-points, relaxing at the final settings, or single points in a second code (our DFT code) each moved the value by at most 0.006 eV (under 2%) on average, as did eight copies of the cell with one molecule, in the learned potential. A harder search from another seed found a site more than 0.05 eV lower in 1 of 30 cells, by 0.38 eV (57% of that one).", "film_alone": {"atoms_in_a_cell": {"O": 72, "Si": 18, "Zr": 18}, "density_g_per_cm3": 3.84, "median_gap_at_Γ_eV": {"r²SCAN+rVV10": 4.34, "rev-vdW-DF2": 3.85, "PBE0-D3(BJ)": 6.26, "r²SCAN": 4.35}}, "definitions": "A cell's energy of solution is that of moving one molecule or atom from the vacuum to the lowest site found in that cell, and is negative where it binds. The gas has to stay whole, with no new covalent bond, though it may bind to a metal's ion, and H₂O, NH₃, HF and H₂ to any cation. The potential relaxed it from dozens of starts in each cell, and r²SCAN+rVV10 from the lowest few of those. A real film also has rare sites that cells so small lack, which could hold the first of a gas more tightly. The gas's vibrations are harmonic, with the film held. One whose force constant is negative or under 0.05 eV/Å² is listed as soft, and is raised to that wherever it's used. The film's strain energy is that of its atoms as they stand, with the gas taken away, minus the relaxed film's. Two of the film's atoms count as bonded up to 0.33 Å beyond their covalent radii's sum, but not a metal to a metal, Si or Ge, nor two cations that only share an edge. A bond is listed as broken or made only if their distance also changes by more than 0.5 Å.", "cells_with_a_value": 5, "doubts": ["Some of these results are doubtful; see the notes after them."], "free_gas_in_r²SCAN+rVV10": {"bonds_Å": [0.964, 0.965], "wavenumbers_per_cm": [1610, 3790, 3910]}, "median_energy_of_solution_eV": {"r²SCAN+rVV10": -1.29, "rev-vdW-DF2": -1.06, "PBE0-D3(BJ)": -1.24, "r²SCAN": -1.06}, "methods_with_dispersion_agree": {"on_the_sign": true, "spread_eV": 0.23, "as_a_percent_of_r²SCAN+rVV10's": 18}, "r²SCAN+rVV10's_median_with_the_gas's_zero-point_energy_eV": -1.16, "by_cell": {"cell 1": {"energy_above_the_free_gas_eV": {"r²SCAN+rVV10": -1.15, "rev-vdW-DF2": -0.88, "PBE0-D3(BJ)": -1.12, "r²SCAN": -0.91}, "r²SCAN+rVV10": {"zero-point_energy_above_the_free_gas's_eV": 0.13, "gas's_wavenumbers_per_cm": [250, 290, 450, 750, 940, 980, 1660, 3030, 3080], "gas's_bonds_Å": [1.001, 1.003], "nearest_contacts_Å": "H···O 1.59, H···O 1.65, O···Zr 2.22, H···O 2.45, H···Si 2.49, H···O 2.60", "gas's_Bader_charge": 0.0, "from_its_centre_to_the_untouched_film's_nearest_atom_Å": 2.28, "film's_largest_move_Å": "O 0.67", "film's_strain_energy_eV": 0.72, "film's_bonds_changed": {"broken": {"Zr–O": 3}, "made": {"Zr–O": 1}}, "gas's_atoms_from_its_centre_Å": "O 0.04 0.03 -0.05; H -0.89 -0.32 -0.18; H 0.28 -0.22 0.89", "film's_atoms_within_4_Å_of_that_centre": "Zr 0.47 2.21 -0.18; O -2.17 -1.25 -0.24; O 2.25 1.15 0.43; O 0.61 -0.26 2.51; O -1.29 2.36 0.75; O -0.43 1.82 -2.14; O -0.33 -2.11 -1.97; Si 3.09 -0.13 -0.08; O 2.70 -0.64 -1.57; Si -1.65 -2.50 -1.10; O -1.67 -1.62 2.30; O 2.84 -1.31 1.04; O 0.99 2.70 1.83; Zr 1.60 -2.19 -2.17; Si -0.50 -1.01 3.33; O 1.56 -3.15 -0.22; Si -0.93 1.01 -3.45; Zr 2.16 1.26 2.79"}}, "cell 2": {"energy_above_the_free_gas_eV": {"r²SCAN+rVV10": -1.4, "rev-vdW-DF2": -1.14, "PBE0-D3(BJ)": -1.28, "r²SCAN": -1.15}, "r²SCAN+rVV10": {"zero-point_energy_above_the_free_gas's_eV": 0.14, "gas's_wavenumbers_per_cm": [260, 270, 420, 670, 840, 1030, 1600, 2970, 3480], "gas's_bonds_Å": [0.984, 1.007], "nearest_contacts_Å": "H···O 1.60, H···O 1.99, O···Zr 2.29, H···O 2.45, H···O 2.51, H···O 2.53", "gas's_Bader_charge": 0.0, "from_its_centre_to_the_untouched_film's_nearest_atom_Å": 1.96, "film's_largest_move_Å": "O 0.87", "film's_strain_energy_eV": 0.61, "film's_bonds_changed": {"broken": {"Zr–O": 1}}, "gas's_atoms_from_its_centre_Å": "O 0.00 -0.02 0.06; H 0.62 -0.28 -0.69; H -0.61 0.66 -0.30", "film's_atoms_within_4_Å_of_that_centre": "Zr -1.15 -1.82 0.88; Zr 1.51 1.54 1.37; O 1.59 -0.57 -1.92; O 1.14 2.35 -0.58; O -2.63 -0.76 0.16; O 0.73 -2.44 1.11; O -0.36 2.42 1.51; O -2.19 1.43 -1.24; O 2.91 0.43 0.12; O -1.03 -0.95 2.64; O 1.23 0.36 2.95; O -1.29 -2.73 -1.18; Si 2.97 0.28 -1.51; Si -3.19 0.17 -0.99; Si 0.65 -0.42 -3.31; O 0.15 1.12 -3.22; Si 0.19 -0.65 3.67; O -0.65 -1.39 -3.41; Zr -1.51 2.27 -2.89; Zr -0.12 3.99 0.06"}}, "cell 3": {"energy_above_the_free_gas_eV": {"r²SCAN+rVV10": -1.33, "rev-vdW-DF2": -1.13, "PBE0-D3(BJ)": -1.29, "r²SCAN": -1.08}, "r²SCAN+rVV10": {"zero-point_energy_above_the_free_gas's_eV": 0.12, "gas's_wavenumbers_per_cm": [160, 350, 390, 670, 750, 920, 1550, 3030, 3400], "gas's_bonds_Å": [0.983, 1.001], "nearest_contacts_Å": "H···O 1.55, H···O 1.74, O···Zr 2.24, H···O 2.54, H···O 2.55, H···Si 2.70", "gas's_Bader_charge": -0.01, "from_its_centre_to_the_untouched_film's_nearest_atom_Å": 2.35, "film's_largest_move_Å": "Zr 0.40", "film's_strain_energy_eV": 0.48, "film's_bonds_changed": "none", "gas's_atoms_from_its_centre_Å": "O -0.04 -0.04 0.02; H 0.05 0.23 -0.94; H 0.59 0.43 0.61", "film's_atoms_within_4_Å_of_that_centre": "Zr -0.66 -2.17 0.31; O 0.03 0.05 -2.48; O 1.45 0.59 2.12; O -1.69 -1.59 -1.32; O -1.30 -1.34 2.11; O 1.07 -2.19 1.52; O 0.24 2.89 1.17; Zr 0.46 -0.91 3.13; O -2.15 2.50 0.27; O 0.46 -3.06 -1.23; O 3.01 1.41 -0.57; Zr -0.15 -1.94 -2.81; O -2.13 1.63 -2.29; Si -1.21 0.74 -3.26; Si -0.84 3.61 0.24; Zr 3.46 0.81 1.49; Si -3.00 2.38 -1.16"}}, "cell 4": {"energy_above_the_free_gas_eV": {"r²SCAN+rVV10": -1.12, "rev-vdW-DF2": -1.04, "PBE0-D3(BJ)": -0.95, "r²SCAN": -0.87}, "r²SCAN+rVV10": {"zero-point_energy_above_the_free_gas's_eV": 0.11, "gas's_wavenumbers_per_cm": [130, 210, 310, 320, 520, 620, 1600, 3590, 3750], "gas's_bonds_Å": [0.971, 0.977], "nearest_contacts_Å": "H···O 2.00, O···Zr 2.30, H···O 2.55, H···O 2.62, O···O 2.76, O···O 2.77", "gas's_Bader_charge": 0.05, "from_its_centre_to_the_untouched_film's_nearest_atom_Å": 2.39, "film's_largest_move_Å": "O 0.46", "film's_strain_energy_eV": 0.56, "film's_bonds_changed": {"broken": {"Zr–O": 2}, "made": {"Zr–O": 1}}, "gas's_atoms_from_its_centre_Å": "O -0.04 0.04 0.02; H -0.17 -0.55 -0.74; H 0.87 -0.04 0.35", "film's_atoms_within_4_Å_of_that_centre": "Zr -1.69 1.14 1.18; O -0.12 1.18 2.36; O -2.73 -0.50 0.39; O -1.97 1.83 -0.82; O -0.49 -1.56 -2.44; O 0.71 3.13 0.10; O 2.03 -2.73 0.82; O 3.49 -0.09 0.21; O 0.66 2.22 -2.66; O 1.84 -0.53 -3.07; Zr -0.60 3.30 -1.38; O -0.36 -3.31 1.43; Si -3.27 -1.94 -0.05; Si 0.37 -0.93 -3.67; O -2.39 0.40 3.08"}}, "cell 5": {"energy_above_the_free_gas_eV": {"r²SCAN+rVV10": -1.29, "rev-vdW-DF2": -1.06, "PBE0-D3(BJ)": -1.24, "r²SCAN": -1.06}, "r²SCAN+rVV10": {"zero-point_energy_above_the_free_gas's_eV": 0.13, "gas's_wavenumbers_per_cm": [200, 310, 440, 610, 820, 990, 1610, 2950, 3500], "gas's_bonds_Å": [0.982, 1.007], "nearest_contacts_Å": "H···O 1.60, H···O 1.88, H···O 2.20, O···Zr 2.21, H···Si 2.48, O···O 2.58", "gas's_Bader_charge": 0.01, "from_its_centre_to_the_untouched_film's_nearest_atom_Å": 2.42, "film's_largest_move_Å": "Zr 0.71", "film's_strain_energy_eV": 0.58, "part_of_that_which_stays_once_the_film_is_relaxed_without_the_gas_eV": 0.04, "film's_bonds_changed": {"broken": {"Zr–O": 2}, "made": {"Zr–O": 1}}, "gas's_atoms_from_its_centre_Å": "O 0.06 0.02 0.01; H -0.39 0.05 -0.86; H -0.60 -0.40 0.65", "film's_atoms_within_4_Å_of_that_centre": "Zr 2.21 -0.52 -0.04; O -1.98 -0.96 1.22; O 1.25 0.85 -2.09; O 1.79 -0.35 1.89; O -0.86 -0.82 -2.45; O 1.50 -2.05 -1.28; O -0.73 -2.83 -1.01; O -1.87 1.49 2.04; Si 0.23 -2.12 -2.32; Si -2.85 0.42 1.28; O 2.68 1.70 -0.17; O -3.12 0.93 -0.24; Si 1.92 2.21 -1.53; O 2.54 -2.52 0.79; Zr -2.46 -2.79 0.32; O -0.55 -3.37 1.52; Zr 0.91 -3.64 0.08; O 0.83 3.40 -1.46; O 0.48 1.86 3.43; Zr 0.27 0.45 -3.92; Si -1.00 2.40 3.01"}}}, "notes_on_the_results": {"doubts": ["The gas broke up or bonded to the film in 55 of the learned potential's 1036 relaxations to a site, and in r²SCAN+rVV10's runs at 1 of 17 sites. Those runs are left out. Many starts force it into tight places, so that share isn't a likelihood. Such a reaction could hold it more tightly, or carry it through in another form."]}, "run_times": ["r²SCAN+rVV10 relaxation and vibrations of the free gas, in VASP (3 atoms): 507 s on 16 vCPUs (Intel Xeon).", "single points in r²SCAN+rVV10, then rev-vdW-DF2, then r²SCAN, then PBE0-D3(BJ), in VASP, 16 runs (3 to 111 atoms): 158 to 3,553 s each on 16 vCPUs (AMD EPYC, Intel Xeon).", "r²SCAN+rVV10 relaxation of the film alone, in VASP, 14 runs (108 atoms): 250 to 784 s each on 16 vCPUs (AMD EPYC, Intel Xeon).", "the search for sites and paths with the learned potential PET-MAD-S 1.6, 5 runs (111 atoms): 6,911 to 10,653 s each on 16 vCPUs (AMD EPYC).", "r²SCAN+rVV10 relaxation of the gas at a site, in VASP, 17 runs (111 atoms): 187 to 886 s each on 16 vCPUs (AMD EPYC, Intel Xeon).", "r²SCAN+rVV10 search for the saddle at a top, in VASP, 56 runs (111 atoms): 411 to 4,429 s each on 16 vCPUs (AMD EPYC, Intel Xeon).", "r²SCAN+rVV10 relaxations from both sides of the highest top, in VASP, 5 runs (111 atoms): 1,296 to 2,486 s each on 16 vCPUs (AMD EPYC, Intel Xeon).", "single points in r²SCAN+rVV10, in VASP, 10 runs (108 atoms): 316 to 603 s each on 16 vCPUs (AMD EPYC, Intel Xeon).", "r²SCAN+rVV10 vibrations of the gas in the held film, in VASP, 10 runs (111 atoms): 1,085 to 1,564 s each on 16 vCPUs (AMD EPYC, Intel Xeon)."]}